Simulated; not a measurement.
{"formula": "CaReF6", "space_group": "R-3", "property": "relaxed structure and formation energy", "method": {"name": "r²SCAN", "program": "dft", "known_error": "On oxides and halides in our tests, it missed measured formation enthalpies by 0.07 eV per atom and volumes by 1% on average. Its competing phases and elements may have used any of our builds. Put on one zero, their energies agreed within 0.13 meV per atom in nine of ten, but about one magnetic run in fifty ended in another state."}, "notes": ["A learned potential took the relaxation's first steps, and DFT finished it. No distortion of lower symmetry was looked for, except any that an order of spins or orbitals brings, so the crystal may be unstable against one.", "The values with spin–orbit coupling rest on a further run, with no atom moved and the spins started along c. All the others leave it out.", "The hull is built from a list of measured and predicted phases of these elements, in the same method. Most of those were relaxed by a learned potential and then loosely by DFT, which in a few left the potential's cell as it was.", "In our tests the cohesive energies of 22 transition metals missed by 0.4 eV per atom on average, and a compound carries its elements' errors in proportion.", "The formation energy is relative to fcc Ca, hcp Re and F₂ molecules.", "Our list of phases has no other structure of this formula, so none was compared.", "Its gap is called direct or indirect in the zone of the magnetic cell, which is twice as large as the crystal's primitive cell and folds its bands.", "With spin–orbit coupling a gap in r²SCAN is usually too narrow, so it needn't be nearer the real one than the gap without.", "The magnetic orders were compared without spin–orbit coupling, which is strong on Re, and can change which is lowest.", "r²SCAN can choose the wrong magnetic order, or give one to a crystal that really has none."], "caution": "Some of these results are doubtful; see the notes after them.", "structure": {"cell": {"a": 5.561, "c": 14.76}, "sites": [["Ca", "3a", 0, 0, 0], ["Re", "3b", 0, 0, 0.5], ["F", "18f", 0.0258, 0.4083, 0.244]], "relaxed_in": "r²SCAN", "before_relaxation": {"source": "a calculated one, made by putting other elements into a structure from the Materials Project or the Crystallography Open Database and relaxing it with the learned potential PET-OMat", "space_group": "R-3", "cell": {"a": 5.879, "c": 14.757}, "sites": [["Ca", "3a", 0, 0, 0], ["Re", "3b", 0, 0, 0.5], ["F", "18f", 0.0236, 0.449, 0.244]]}}, "values": {"formation_energy_eV_per_atom": -3.058, "energy_above_hull_meV_per_atom": 0, "cohesive_energy_eV_per_atom": 4.92, "band_gap_eV": 2.76, "gap_is_direct": true, "least_direct_gap_eV": 2.76, "density_g_per_cm3": 4.29, "volume_Å3_per_atom": 16.47, "magnetic_order": "antiferromagnetic", "kind_of_order_is_decided_in_this_method": true, "net_moment_μB_per_formula_unit": 0.0, "formation_energy_with_spin_orbit_eV_per_atom": -3.05, "band_gap_with_spin_orbit_eV": 2.37, "dimensions_of_bonding": 3, "is_polar": false, "nearest_neighbours_Å": {"Re–F": 1.96, "Ca–F": 2.25}, "neighbours": {"Ca": "6 F at 2.25 Å [CaF₆ octahedron]", "Re": "6 F at 1.96 Å [ReF₆ octahedron]", "F": "1 Re at 1.96 Å and 1 Ca at 2.25 Å"}, "lowest_mixture_of_other_formulas": [{"formula": "ReF4", "space_group": "P-1", "share_of_atoms": 0.625, "formation_energy_eV_per_atom": -2.279, "structure_is_from": "our own calculations"}, {"formula": "CaF2", "space_group": "Fm-3m", "share_of_atoms": 0.375, "formation_energy_eV_per_atom": -4.245, "structure_is_from": "the Materials Project"}], "energy_above_that_mixture_meV_per_atom": -42}, "notes_on_the_results": {"notes": ["The lowest orders that were compared lie within 1 meV per magnetic atom of each other, so in this method the crystal would order only below about 10 K, if at all, unless other pairs of spins couple more strongly.", "Through its 6 F, Ca shares corners with 6 Re. Through its 6 F, Re shares corners with 6 Ca.", "The relaxed crystal is itself among the listed phases, one built by analogy with a form of CaMnF₆.", "Without a U, the gap in r²SCAN of a compound with moments on an open d shell can be several times too narrow."]}, "run_times": {"relaxation_and_ground_state": ["The learned potential PET-MAD, first guess at the structure, which DFT may not use (8 atoms): 14 s on 4 vCPUs (AMD EPYC).", "r²SCAN single point, 8 runs: from 7 s (8 atoms, 4×4×4 k-mesh, light settings) to 21 s (8 atoms, 7×7×7 k-mesh, spin-polarised) on 4 vCPUs, summing to 93 s.", "r²SCAN single point (16 atoms, 196 k-points, spin-polarised): 14 s on 16 vCPUs (Intel Xeon).", "r²SCAN relaxation (8 atoms, 4×4×4 k-mesh, spin-polarised, 10 steps): 31 s on 4 vCPUs (Intel Xeon).", "r²SCAN single point with band energies, 2 runs (16 atoms, 196 k-points, spin-polarised): 18 s (bands at 64 k-points) and 26 s (bands at 77 k-points) on 16 vCPUs (Intel Xeon).", "r²SCAN single point with band energies (16 atoms, 32 k-points, bands at 9 k-points, spin-polarised): 9 s on 4 vCPUs (AMD EPYC).", "r²SCAN+SOC single point with band energies, 2 runs (16 atoms, 32 k-points): 14 s (bands at 9 k-points) and 17 s (with a search for the band edges over many further k-points) on 16 vCPUs (Intel Xeon).", "Together these used 34 vCPU-minutes."]}}